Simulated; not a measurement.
{"formula": "Au8In3Ga2", "space_group": "C2/m", "property": "optical response and colour of a metal", "method": {"name": "r²SCAN", "program": "dft", "known_error": "In our tests on 21 metals, its reflectance near 633 nm missed the measured one by 4 percentage points in the median, but by 19 to 28 in copper, TiN and AuAl₂, and in an earlier test by 38 in VN."}, "notes": ["The spectrum is that of independent particles, without local fields or spin–orbit coupling. The free electrons' damping isn't calculated, but taken as 0.1 eV. The transitions between bands are smeared by 0.1 eV, and their lifetimes, which would smooth peaks and dips, are left out.", "A reflectance is a flat surface's at normal incidence, and the colour is that of its mirror reflection in daylight. They and ε are means over polarisations. The film is free-standing and has that mean ε, and the sunlight is AM1.5G. The sphere is far smaller than the wavelength, and a value for a range is a mean over photon energy.", "r²SCAN puts the filled d bands of Au too high, so any transitions from them begin too low, in a true metal by some tenths of an eV.", "The lowest plasmon is taken as the first energy at which ε₁ rises through zero with an ε₂ under 2, or under 5 if that zero is sharp. The strongest peak of energy loss can lie far higher. Over 8 eV ε₁ often grazes zero, so the plasmon can be many eV wide, and another zero could have counted. Its energy hasn't been tested against measurement."], "structure": {"cell": {"a": 10.74, "b": 8.766, "c": 5.624, "beta": 101.24}, "sites": [["Au", "4i", 0.1906, 0, 0.5791], ["Au", "4i", 0.464, 0, 0.7318], ["Au", "8j", 0.1809, 0.2291, 0.1908], ["In", "2a", 0, 0, 0], ["In", "4h", 0, 0.2241, 0.5], ["Ga", "4i", 0.3024, 0, 0.0537]], "relaxed_in": "r²SCAN", "starting_structure": "a calculated one from the Alexandria database"}, "values": {"unscreened_plasma_energy_of_free_electrons_eV": 5.77, "least_unscreened_plasma_energy_over_polarisations_eV": 5.05, "polarisation_of_plasmon_and_onset": "in the direction in which the crystal conducts best", "lowest_plasmon_eV": 10.86, "interband_onset_eV": null, "reflectance_percent": {"450 nm": 73, "550 nm": 77, "633 nm": 78, "650 nm": 77}, "permittivity_at_633_nm": {"ε1": -22, "ε2": 20}, "interband_ε2": {"0.5 eV": 134, "0.75 eV": 91, "1 eV": 54, "1.25 eV": 36, "1.5 eV": 29, "2 eV": 19, "3 eV": 7.3, "5 eV": 4.2}, "plasmonic_quality_−ε1/ε2_at_633_nm": 1.1, "colour_CIELAB": {"L*": 90, "a*": -1, "b*": 3, "C*": 3}, "sunlight_absorbed_by_an_opaque_piece_percent": 22, "daylight_through_a_10_nm_film_percent": 22, "width_of_hyperbolic_range_eV": 0.0, "absorption_of_a_small_sphere_in_water_um2_per_um3": {"400 to 700 nm": 14, "700 to 1350 nm": 2.5}, "mean_interband_ε2_from_800_to_2500_nm": 64}, "ground_state": {"method": "r²SCAN", "program": "dft", "energy_above_hull_meV_per_atom": 54, "magnetic_order": "none"}, "notes_on_the_results": {"notes": ["The free electrons' plasma energy is 5.77 eV (6.2 at 4° from a, 6.0 along b and 5.0 nearly perpendicular to the ab plane). The plasmon is given for light polarised in the direction in which the crystal conducts best. With the transitions between bands, the lowest plasmon lies at 10.86 eV, where that polarisation's ε₁ rises through zero and ε₂, with the free electrons' part, is 1.7.", "For light polarised in the direction in which the crystal conducts best, the ε₂ of the transitions between bands is already over 1 at 0.3 eV, the lowest energy that is looked at, so no onset is given. A clear window, in which it stays under 1 just above the plasmon, is looked for only where the plasmon lies under 5 eV.", "At 633 nm, depending on the polarisation, the reflectance runs from 76 to 80%, a contrast of 4 points.", "The absorption of a small sphere of it in water has no strong, clear peak between 0.5 and 5 eV, but rises to 111 μm² per μm³ by 5 eV. The sphere's plasmon needs ε₁ near −3.5 and a small ε₂."]}, "run_times": {"this_property": ["r²SCAN single point with independent-particle optics (13 atoms, 256 k-points, 64-point k-mesh for the optics, 186 bands, k·p interpolation between the k-points): 2.1 min on 16 vCPUs (Intel Xeon)."]}}